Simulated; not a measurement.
{"formula": "NbW", "space_group": "P4/nmm", "property": "electric field gradients and quadrupole couplings", "method": {"name": "r²SCAN", "program": "dft", "known_error": "In our tests on 74 crystals, 83 quadrupole couplings of various elements lay typically 10% from the measured ones, and within 25% four times in five, though small ones can be far off."}, "notes": ["The gradients are for atoms at rest. Vzz is the tensor's principal value of largest size. A coupling is the size of eQVzz/h, for the isotope's tabulated quadrupole moment Q (Stone, IAEA, INDC(NDS)-0833, 2021). A site's number counts its element's sites in the structure's order.", "Spin–orbit coupling is left out, which can move the gradients at and beside W. In our tests it moved some heavy elements' by next to nothing, and Bi's in Bi₂Se₃ by over half.", "We haven't compared a gradient at W1 and W2 with measurement, so the known error doesn't cover it."], "caution": "Some of these results are doubtful; see the notes after them.", "values": {"sites": {"Nb1": {"Vzz_1e21_V_per_m2": 1.17, "asymmetry": 0.0, "Vzz_axis": "along c", "isotope": "93Nb", "quadrupole_coupling_size_MHz": 9.06, "highest_NQR_line_MHz": 1.51}, "Nb2": {"Vzz_1e21_V_per_m2": 0.7, "asymmetry": 0.0, "Vzz_axis": "along c", "isotope": "93Nb", "quadrupole_coupling_size_MHz": 5.45, "highest_NQR_line_MHz": 0.909}, "W1": {"Vzz_1e21_V_per_m2": -4.41, "asymmetry": 0.0}, "W2": {"Vzz_1e21_V_per_m2": 1.01, "asymmetry": 0.0}}}, "structure": {"origin_choice": 2, "cell": {"a": 4.546, "c": 6.495}, "sites": [["Nb", "2a", 0.75, 0.25, 0], ["Nb", "2c", 0.25, 0.25, 0.2542], ["W", "2b", 0.75, 0.25, 0.5], ["W", "2c", 0.25, 0.25, 0.7424]], "relaxed_in": "r²SCAN", "starting_structure": "a calculated one from the Alexandria database"}, "ground_state": {"method": "r²SCAN", "program": "dft", "energy_above_hull_meV_per_atom": 10, "magnetic_order": "none"}, "notes_on_the_results": {"notes": ["By Löwdin's projections, Nb1's d orbitals hold 4.38 electrons, and dxy + dx²−y² − (dxz + dyz)/2 − dz² is +0.02, with z along the axis of Vzz; Nb2's d orbitals hold 4.40 electrons, and dxy + dx²−y² − (dxz + dyz)/2 − dz² is 0.00, with z along the axis of Vzz. These counts move charge from anions to cations, so they compare only between sites with like neighbours, and to about 0.03 electron. A positive imbalance makes Vzz more positive, but uneven p orbitals, which aren't counted, often outweigh it.", "At W1 and W2, a coarser mesh of k-points may change the gradient by up to a quarter, or by 0.04 × 10²¹ V/m² where it is small.", "The remaining notes are on the crystal's structure and ground state.", "The crystal lies 10 meV per atom above another structure of this formula, one from OQMD in space group Fd-3m."]}, "run_times": {"this_property": ["r²SCAN single point with electric field gradients (8 atoms, 2,916 k-points): 18 s on 16 vCPUs (Intel Xeon).", "r²SCAN single point with electric field gradients (8 atoms, 1,372 k-points): 35 s on 4 vCPUs (Intel Xeon).", "r²SCAN single point (8 atoms, 640 k-points): 26 s on 4 vCPUs (Intel Xeon).", "Together these used 8.9 vCPU-minutes."]}}